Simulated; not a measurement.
{"formula": "LaNi2Ge3", "space_group": "I4/mmm", "property": "relaxed structure and formation energy", "method": {"name": "r²SCAN", "program": "dft", "known_error": "On alloys and other crystals with few anions or none in our tests, it missed measured formation enthalpies by 0.05 eV per atom and volumes by 1.5% on average. Its competing phases and elements may have used any of our builds. Put on one zero, their energies agreed within 0.13 meV per atom in nine of ten, but about one magnetic run in fifty ended in another state."}, "notes": ["A learned potential took the relaxation's first steps, and DFT finished it. No distortion of lower symmetry was looked for, except any that an order of spins or orbitals brings, so the crystal may be unstable against one.", "The hull is built from a list of measured and predicted phases of these elements, in the same method. Most of those were relaxed by a learned potential and then loosely by DFT, which in a few left the potential's cell as it was.", "In our tests the cohesive energies of 22 transition metals missed by 0.4 eV per atom on average, and a compound carries its elements' errors in proportion.", "The states at the Fermi level are averaged over about 0.1 eV.", "A label such as Ni1 counts that element's sites, in the structure's order.", "The formation energy is relative to double hcp La, ferromagnetic fcc Ni and diamond Ge.", "Our list of phases has no other structure of this formula, so none was compared."], "structure": {"cell": {"a": 4.159, "c": 24.354}, "sites": [["La", "4e", 0, 0, 0.1526], ["Ni", "4d", 0, 0.5, 0.25], ["Ni", "4e", 0, 0, 0.4025], ["Ge", "4e", 0, 0, 0.3009], ["Ge", "8g", 0, 0.5, 0.0507]], "relaxed_in": "r²SCAN", "before_relaxation": {"source": "a calculated one from the Alexandria database", "space_group": "I4/mmm", "cell": {"a": 4.188, "c": 24.539}, "sites": [["La", "4e", 0, 0, 0.1525], ["Ni", "4d", 0, 0.5, 0.25], ["Ni", "4e", 0, 0, 0.4012], ["Ge", "4e", 0, 0, 0.3007], ["Ge", "8g", 0, 0.5, 0.0511]]}}, "values": {"formation_energy_eV_per_atom": -0.565, "energy_above_hull_meV_per_atom": 62, "cohesive_energy_eV_per_atom": 4.71, "band_gap_eV": 0.0, "states_at_fermi_level_per_eV_per_atom": 0.51, "unenhanced_sommerfeld_coefficient_mJ_per_K2_per_mol_of_atoms": 1.21, "density_g_per_cm3": 7.48, "volume_Å3_per_atom": 17.55, "magnetic_order": "none", "dimensions_of_bonding": 3, "is_polar": false, "nearest_neighbours_Å": {"Ni–Ge": 2.37, "La–Ge": 3.15}, "neighbours": {"La": "8 Ge (4 at 3.15 and 4 at 3.24 Å) and 8 Ni (4 at 3.15 and 4 at 3.23 Å) [1 more Ge at 3.61 Å]", "Ni1": "4 Ge at 2.42 Å, 4 Ni at 2.94 Å and 4 La at 3.15 Å", "Ni2": "5 Ge (4 at 2.37 and 1 at 2.48 Å) and 4 La at 3.23 Å", "Ge1": "5 Ni (4 at 2.42 and 1 at 2.48 Å) and 4 La at 3.15 Å [1 more La at 3.61 Å]", "Ge2": "2 Ni at 2.37 Å, 1 Ge at 2.47 Å and 2 La at 3.24 Å [4 more Ge at 2.94 Å]"}, "lowest_mixture_of_other_formulas": [{"formula": "LaNiGe2", "space_group": "Cmcm", "share_of_atoms": 0.667, "formation_energy_eV_per_atom": -0.809, "structure_is_from": "the Materials Project"}, {"formula": "NiGe", "space_group": "Pnma", "share_of_atoms": 0.333, "formation_energy_eV_per_atom": -0.263, "structure_is_from": "the Materials Project"}], "energy_above_that_mixture_meV_per_atom": 62}, "notes_on_the_results": {"notes": ["The relaxed crystal is itself among the listed phases, one from Alexandria.", "No lower state came from starting with parallel or opposed spins."]}, "run_times": {"relaxation_and_ground_state": ["The learned potential PET-OMat, first guess at the structure, which DFT may not use (12 atoms): 12 s on 4 vCPUs (AMD EPYC).", "r²SCAN single point, 8 runs (12 atoms): from 6 s (144 k-points, light settings) to 30 s (144 k-points, spin-polarised, light settings) on 4 vCPUs (AMD EPYC), summing to 1.7 min.", "r²SCAN single point, 2 runs (24 atoms, 72 k-points, spin-polarised, light settings): 12 to 36 s each on 16 vCPUs (AMD EPYC).", "r²SCAN single point (24 atoms, 100 k-points, spin-polarised, light settings): 4 s on one H100 GPU.", "r²SCAN relaxation (12 atoms, 243 k-points, 5 steps): 7 s on 16 vCPUs (AMD EPYC).", "r²SCAN single point with band energies (12 atoms, 200 k-points, bands at 106 k-points): 14 s on 4 vCPUs (AMD EPYC 9R45).", "Together these used 23 vCPU-minutes and 4 s of an H100."]}}